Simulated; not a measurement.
{"formula": "ThCdAsN", "space_group": "R-3m", "property": "refractive index and optical absorption", "method": {"name": "r²SCAN by independent particles, moved to HSE06's gap, without excitons, local fields, phonons or spin–orbit coupling", "program": "dft", "known_error": "In our tests on 54 crystals with direct gaps over 1.2 eV, it missed the refractive index measured below the gap by 3% on average, while Abbe numbers were about a quarter too high, and absorption near the edge was often only half the measured."}, "notes": ["The onsets share the error of HSE06's gap. In our tests on 150 semiconductors to which it gave 1 to 4 eV, HSE06 missed the measured gap by 0.3 eV on average, and was up to about 1 eV too narrow in ionic ones.", "The remaining notes are on the crystal's structure and ground state.", "With spin–orbit coupling a gap in r²SCAN is usually too narrow, so it needn't be nearer the real one than the gap without."], "caution": "Some of these results are doubtful; see the notes after them.", "values": {"refractive_index_at_long_wavelengths": 3.2, "electronic_permittivity": 10.2, "refractive_index_at_589_nm": 3.67, "refractive_index_at_589_nm_by_polarisation": {"across c": 3.55, "along c": 3.9}, "birefringence_at_long_wavelengths": 0.269, "birefringence_at_589_nm": 0.35, "abbe_number": null, "onset_of_direct_absorption_at_1_per_μm_eV": 1.66, "onset_above_band_gap_eV": 0.56, "onset_of_direct_absorption_at_10_per_μm_eV": 2.77, "direct_absorption_at_589_nm_per_μm": 2.6, "efficiency_of_an_ideal_solar_cell_0.5_μm_thick_by_direct_absorption_percent": 18.8}, "structure": {"cell": {"a": 4.192, "c": 33.016}, "sites": [["Th", "6c", 0, 0, 0.1238], ["Cd", "6c", 0, 0, 0.3041], ["As", "6c", 0, 0, 0.3927], ["N", "6c", 0, 0, 0.1933]], "relaxed_in": "r²SCAN", "starting_structure": "a calculated one from the Alexandria database"}, "ground_state": {"method": "r²SCAN", "program": "dft", "energy_above_hull_meV_per_atom": 22, "magnetic_order": "none"}, "notes_on_the_results": {"notes": ["Every transition is moved up by 0.31 eV, which makes the least direct gap 1.25 eV, as in HSE06. The band gap in HSE06 is 1.10 eV, and without phonons nothing is absorbed between the two.", "The transition across r²SCAN's least direct gap, at Γ, is weak: its Kane energy 2|p|²/m is 0.43 eV, as a mean over polarisations (0.65 across c and 0.00 along c). That is summed over the 2 transitions within about 0.03 eV of the lowest. The first transition at that point whose mean Kane energy is 1 eV or more lies 0.63 eV higher.", "Direct absorption that is under 1 per μm, but can still matter in a thick piece, begins at the least direct gap of 1.25 eV.", "Some polarisation reaches 1 per μm at 1.54 eV, and at 2.15 eV all of them do, a spread of 0.61 eV. By axis, it is first reached at 2.15 eV across c and 1.54 eV along c.", "Up to 8 eV, the mean ε₂, smoothed by 0.1 eV, has a peak of 20 at 4.3 eV.", "Light of 589 nm lies above the direct gap, so the index there is the real part of a complex one, which we haven't tested and which can change fast with the wavelength. The mean index rises by 0.3969 from 656 to 486 nm, for an Abbe number of 6.7, which doesn't count, since the crystal absorbs at or near those wavelengths.", "Sunlight (AM1.5G) offers 44.3 mA/cm² above the band gap of 1.10 eV, of which a film 500 nm thick on a mirror, with no reflection at its front, absorbs 25.8 by direct transitions. With only the radiative loss of a perfect absorber with that gap, a film's efficiency would be 18.8%.", "Spin–orbit coupling, which is left out, narrows the least direct gap by 0.11 eV, and may move the onsets by as much.", "The remaining notes are on the crystal's structure and ground state.", "The crystal lies 22 meV per atom above another structure of this formula, one from our own calculations in space group P4/nmm.", "At its size, the gap in r²SCAN is typically 20 to 40% too narrow, by our tests, and can be under half the real one."]}, "run_times": {"this_property": ["HSE06 single point with band energies (8 atoms, 100 k-points, bands at 2 k-points): 40 s on 16 vCPUs (Intel Xeon).", "r²SCAN single point with independent-particle optics (8 atoms, 242 k-points, 121-point k-mesh for the optics, 109 bands, k·p interpolation between the k-points): 77 s on 4 vCPUs (Intel Xeon).", "r²SCAN single point with independent-particle optics (8 atoms, 242 k-points, 1 k-point for the optics, 36 empty bands): 30 s on 4 vCPUs (Intel Xeon).", "Together these used 18 vCPU-minutes."]}}